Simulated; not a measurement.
{"formula": "Pt3B", "space_group": "Imm2", "property": "relaxed structure and formation energy", "method": {"name": "r²SCAN", "program": "our DFT code", "known_error": "On alloys and other crystals with few anions or none in our tests, it missed measured formation enthalpies by 0.05 eV per atom and volumes by 1.5% on average. Its competing phases and elements may have used one too. Put on one zero, their energies agreed within 0.13 meV per atom in nine of ten, but about one magnetic run in fifty ended in another state."}, "notes": ["A learned potential took the relaxation's first steps, and DFT finished it. No distortion of lower symmetry was looked for, except any that an order of spins or orbitals brings, so the crystal may be unstable against one.", "The values with spin–orbit coupling rest on a further run, with no atom moved. All the others leave it out. In our tests on six compounds, our DFT code and VASP differed by 0.01 eV per atom on average in the coupling's effect on the formation energy.", "The hull is built from a list of measured and predicted phases of these elements, in the same method. Most of those were relaxed by a learned potential and then loosely by DFT, which in a few left the potential's cell as it was.", "In our tests the cohesive energies of 22 transition metals missed by 0.4 eV per atom on average, and a compound carries its elements' errors in proportion.", "The states at the Fermi level are averaged over about 0.1 eV.", "A label such as Pt1 counts that element's sites, in the structure's order.", "The formation energy is relative to fcc Pt and α-rhombohedral B."], "structure": {"cell": {"a": 2.819, "b": 7.943, "c": 4.822}, "sites": [["Pt", "2a", 0, 0, 0], ["Pt", "4d", 0, 0.1813, 0.4976], ["B", "2b", 0, 0.5, 0.1576]], "relaxed_in": "r²SCAN", "before_relaxation": {"source": "a calculated one from the Alexandria database", "space_group": "Imm2", "cell": {"a": 2.815, "b": 8.049, "c": 4.876}, "sites": [["Pt", "2a", 0, 0, 0], ["Pt", "4d", 0, 0.182, 0.4967], ["B", "2b", 0, 0.5, 0.1573]]}}, "values": {"formation_energy_eV_per_atom": -0.178, "energy_above_hull_meV_per_atom": 60, "cohesive_energy_eV_per_atom": 5.99, "band_gap_eV": 0.0, "states_at_fermi_level_per_eV_per_atom": 0.41, "unenhanced_sommerfeld_coefficient_mJ_per_K2_per_mol_of_atoms": 0.97, "density_g_per_cm3": 18.34, "volume_Å3_per_atom": 13.49, "magnetic_order": "none", "formation_energy_with_spin_orbit_eV_per_atom": -0.144, "band_gap_with_spin_orbit_eV": 0.0, "states_at_fermi_level_with_spin_orbit_per_eV_per_atom": 0.45, "dimensions_of_bonding": 3, "is_polar": true, "nearest_neighbours_Å": {"Pt–B": 2.16}, "neighbours": {"Pt1": "2 B at 2.17 Å (81° apart) and 10 Pt (2 at 2.80, 4 at 2.82 and 4 at 2.90 Å)", "Pt2": "2 B at 2.16 Å (82° apart) and 11 Pt at 2.80 to 3.00 Å", "B": "6 Pt (4 at 2.16 and 2 at 2.17 Å) [BPt₆ trigonal prism]"}, "lowest_mixture_of_other_formulas": [{"formula": "Pt2B", "space_group": "Pnnm", "share_of_atoms": 0.562, "formation_energy_eV_per_atom": -0.285, "structure_is_by_analogy": true}, {"formula": "Pt6B", "space_group": "Cc", "share_of_atoms": 0.438, "formation_energy_eV_per_atom": -0.128, "structure_is_from": "our own calculations"}], "energy_above_that_mixture_meV_per_atom": 38}, "notes_on_the_results": {"notes": ["The crystal lies 60 meV per atom above another structure of this formula, one built by analogy with a form of Be₃B, in space group P222_1. That structure has a formation energy of −0.238 eV per atom and 13.8 Å³ per atom, and is listed with 8 atoms in its primitive cell. On its own mesh of k-points, that structure's gap is zero in r²SCAN.", "No lower state came from starting with parallel spins."]}, "run_times": {"relaxation_and_ground_state": ["The learned potential PET-MAD, first guess at the structure, which DFT may not use (4 atoms): 17 s on 4 vCPUs (AMD EPYC).", "Our DFT code, r²SCAN single point, 4 runs (4 atoms): from 5 s (192 k-points, spin-polarised) to 15 s (648 k-points, spin-polarised, light settings) on 4 vCPUs (AMD EPYC), summing to 39 s.", "Our DFT code, r²SCAN relaxation (4 atoms, 800 k-points, 6 steps): 16 s on 4 vCPUs (AMD EPYC).", "Our DFT code, r²SCAN relaxation (4 atoms, 4,320 k-points, 7 steps): 24 s on 16 vCPUs (AMD EPYC).", "Our DFT code, r²SCAN single point with band energies (4 atoms, 960 k-points, bands at 596 k-points): 25 s on 4 vCPUs (AMD EPYC).", "Our DFT code, r²SCAN single point with density of states (4 atoms, 2,880 k-points): 24 s on 4 vCPUs (AMD EPYC).", "Our DFT code, r²SCAN+SOC single point with density of states (4 atoms, 2,880 k-points): 30 s on 16 vCPUs (AMD EPYC).", "Together these used 22 vCPU-minutes."]}}